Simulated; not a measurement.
{"formula": "GaPO4", "space_group": "P3_121", "property": "dielectric response", "method": {"name": "r²SCAN perturbation theory, at 0 K", "program": "dft", "known_error": "In our tests against measurements, in r²SCAN, electronic permittivities of main-group and closed-shell compounds were typically 4% too high (65 crystals), and static ones under 20 were 4% off (85, mostly measured at room temperature)."}, "notes": ["The indices and the reflectance, at normal incidence, hold well below the gap and above the vibrations, and the polarisability is by Clausius and Mossotti's relation. A single permittivity is a mean over directions, and the single index and the reflectance follow from the mean electronic permittivity. The principal indices are listed lowest first, and the birefringence is their spread.", "Tensors have x along a and y in the plane of a and b, and a Born tensor is that of the atom at its site's listed position, with a row for each direction of the field. An element's sites are numbered in the structure's order.", "The listed frequencies are harmonic, at Γ and transverse, with each degenerate set given once. Stability away from Γ wasn't calculated.", "The static permittivity is for a cell that keeps its shape, so it leaves out any part from a piezoelectric strain.", "The remaining notes are on the crystal's structure and ground state.", "The gap in r²SCAN is typically 20 to 30% too narrow, by our tests."], "structure": {"cell": {"a": 4.904, "c": 11.082}, "sites": [["Ga", "3a", 0.4561, 0, "1/3"], ["P", "3b", 0.4559, 0, "5/6"], ["O", "6c", 0.0886, 0.6808, 0.2746], ["O", "6c", 0.1343, 0.7259, 0.7951]], "relaxed_in": "r²SCAN", "starting_structure": "a measured one from the Crystallography Open Database"}, "values": {"static_permittivity": 5.56, "electronic_permittivity": 2.6, "ionic_permittivity": 2.96, "refractive_index": 1.61, "principal_refractive_indices": [1.607, 1.607, 1.626], "birefringence": 0.018, "reflectance_below_the_gap": 0.055, "electronic_polarisability_Å3_per_formula_unit": 6.39, "static_permittivity_tensor": [[5.62, 0, 0], [0, 5.62, 0], [0, 0, 5.46]], "electronic_permittivity_tensor": [[2.58, 0, 0], [0, 2.58, 0], [0, 0, 2.64]], "born_charges_e": [{"site": "Ga", "mean": 3.0, "tensor": [[2.62, 0, 0], [0, 3.26, -0.33], [0, 0.28, 3.11]]}, {"site": "P", "mean": 3.66, "tensor": [[3.34, 0, 0], [0, 3.86, -0.7], [0, 0.58, 3.79]]}, {"site": "O1", "mean": -1.65, "tensor": [[-1.19, -0.42, -0.32], [-0.25, -1.9, -0.85], [-0.07, -0.79, -1.87]]}, {"site": "O2", "mean": -1.68, "tensor": [[-1.36, -0.6, -0.27], [-0.65, -2.1, -0.58], [-0.31, -0.75, -1.57]]}], "infrared_active_frequencies_cm-1": [53, 97, 116, 128, 143, 185, 205, 234, 298, 362, 370, 401, 420, 452, 468, 598, 600, 648, 658, 670, 1040, 1043, 1053, 1063, 1064, 1187], "permittivity_that_each_adds": [0.0, 0.33, 0.02, 0.01, 0.11, 0.22, 0.43, 0.28, 0.02, 0.46, 0.05, 0.03, 0.13, 0.05, 0.01, 0.02, 0.08, 0.02, 0.05, 0.02, 0.0, 0.24, 0.0, 0.21, 0.16, 0.0], "other_optical_frequencies_cm-1": [144, 184, 293, 425, 455, 656, 1053, 1057], "highest_polar_longitudinal_frequency_cm-1": 1193}, "measured": ["The measured static permittivity is 6.6, along c, at 50 kHz and constant stress, at 293 K, by dielectric measurement, on a single crystal (Cochez et al., Journal de Physique IV, 1994).", "The measured static permittivity is 6.2, in the basal plane, at 50 kHz and constant stress, at 293 K, by dielectric measurement, on a single crystal (Cochez et al., Journal de Physique IV, 1994).", "A static permittivity can change greatly with temperature where a phonon is soft.", "Measured: electronic permittivity 2.57 (optical).", "Measured: refractive index 1.603 (quartz type, at 589 nm).", "Measured: static permittivity 6.1 (low-temperature form, point group 32, single crystal, along a, 298 K, unclamped, at 1 kHz).", "Measured: static permittivity 6.6 (alpha-quartz type, single crystal, along c, 298 K, clamped)."], "ground_state": {"method": "r²SCAN", "program": "dft", "energy_above_hull_meV_per_atom": 0, "magnetic_order": "none"}, "notes_on_the_results": {"notes": ["Of the 2.96 that the ions add to the mean permittivity, 0.46 comes from the vibration at 362 cm⁻¹ (kinetic energy 56% O, 31% Ga and 13% P), 0.43 from that at 205 cm⁻¹ (72% O and 24% Ga) and 0.33 from that at 97 cm⁻¹ (45% O, 35% Ga and 19% P). The polar vibrations' mean frequency, weighted by what each adds and taken over inverse squares, is 205 cm⁻¹.", "The lowest optical vibration's kinetic energy is 46% O, 39% Ga and 15% P, and the highest one's 64% O and 36% P."]}, "run_times": {"this_property": ["r²SCAN DFPT Γ-point phonons, permittivity and Born charges with their ground state (18 atoms, 50 k-points, 50-point k-mesh for the density and further k-points of its own for the field's response): 2.3 min on 4 vCPUs (Intel Xeon Platinum 8259CL)."]}}